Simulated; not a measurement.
{"formula": "NiCrO4", "space_group": "Cmcm", "property": "surface energy and band edges", "of": {"face": "(1 1 0)", "termination": "O, with Cr at 1.69 Å and 2 O at 2.21 Å beneath it as cut"}, "method": {"name": "r²SCAN+U (U = 2.4 eV on Ni and 1 eV on Cr) on a slab, with HSE06 for the band edges that are marked so", "program": "dft", "known_error": "Magnets with a gap are untested, and on ten faces of other crystals ionisation energies were on average 0.8 eV too low in r²SCAN and 0.4 eV off in HSE06, and up to 1.7 and 1.1 too low. No slab in those tests had a U."}, "notes": ["The slab was started in the crystal's magnetic order, and no other was tried at the face.", "The band edges are the crystal's own, and leave out the face's states in the gap.", "The moments are sizes, for each element's outermost atoms, however deep those lie. Each is within a sphere whose radius is about 0.4 of its atom's shortest bond, so a change in that bond at the face changes the value by that alone.", "The cut isn't flat, but goes round some atoms.", "The cut breaks 13.1 Ni–O (2.06 Å) bonds per nm², for the two new faces together.", "With a U, the d or f electrons at a face may have several states, and no other was sought.", "The slab is bare and stoichiometric. A learned potential (PET-OMat) chose its cut and starting positions, from which r²SCAN+U relaxed it, with its middle held. A reconstruction may have been missed.", "The remaining notes are on the crystal's structure and ground state.", "In our tests on oxides of divalent Mn or Ni, the gap in r²SCAN with a U was mostly too narrow, by up to 1.8 eV.", "r²SCAN+U can choose the wrong magnetic order, or give one to a crystal that really has none."], "values": {"surface_energy_J_per_m2": 0.87, "ionisation_energy_eV": 9.4, "electron_affinity_eV": 7.2, "ionisation_energy_hse06_eV": 10.05, "electron_affinity_hse06_eV": 6.89, "gap_at_face_eV": 1.59, "filled_surface_states_above_valence_top_eV": 0.6, "tensile_surface_stress_averaged_over_directions_N_per_m": 0.4, "outer_atoms_move_out_from_slab_middle_A": {"O": -0.1}, "moment_within_spheres_of_topmost_atoms_μB": {"Ni": 1.63}, "their_moment_within_spheres_in_the_crystal_μB": {"Ni": 1.67}}, "structure": {"cell": {"a": 5.466, "b": 8.211, "c": 6.175}, "sites": [["Ni", "4a", 0, 0, 0], ["Cr", "4c", 0, 0.3576, 0.25], ["O", "8f", 0, 0.2438, 0.0381], ["O", "8g", 0.2541, 0.4745, 0.25]], "relaxed_in": "r²SCAN+U (U = 2.4 eV on Ni and 1 eV on Cr)", "starting_structure": "a measured one from the Crystallography Open Database", "slab": {"atoms": 120, "thickness_A": 22.8, "surface_cell": {"a": 6.17, "b": 9.86, "gamma": 90.0}}}, "ground_state": {"method": "r²SCAN+U", "program": "dft", "energy_above_hull_meV_per_atom": 0, "magnetic_order": "antiferromagnetic"}, "run_times": {"this_property": ["The learned potential PET-OMat, first guess at the structure, which DFT may not use (24 atoms): 8 s on 4 vCPUs (Intel Xeon).", "The learned potential PET-OMat, screening and relaxations of candidate slabs, 4 runs: from 95 s (at most 96 atoms, 1 face) to 8.4 min (at most 96 atoms, 8 faces) on 16 vCPUs, summing to 19 min.", "r²SCAN+U relaxation in a fixed cell, 6 runs (spin-polarised, cell with vacuum): from 43 s (48 atoms, 9 k-points, 4 steps) to 3.6 min (120 atoms, 6 k-points, 4 steps) on 16 vCPUs (AMD EPYC), summing to 11 min.", "r²SCAN+U single point, 9 runs (spin-polarised): from 14 s (24 atoms, 72 k-points) to 3.1 min (120 atoms, 8 k-points, cell with vacuum) on 16 vCPUs (AMD EPYC), summing to 14 min.", "r²SCAN+U single point, 3 runs (spin-polarised): from 31 s (24 atoms, 40 k-points) to 84 s (48 atoms, 6 k-points, cell with vacuum) on 4 vCPUs (AMD EPYC), summing to 2.5 min.", "r²SCAN+U single point with band energies, 3 runs (spin-polarised, cell with vacuum): from 4.4 min (120 atoms, 12 k-points, bands at 14 k-points) to 7.5 min (120 atoms, 8 k-points, bands at 18 k-points) on 16 vCPUs (AMD EPYC), summing to 17 min.", "r²SCAN+U single point with band energies (24 atoms, 36 k-points, bands at 1 k-point, spin-polarised): 24 s on 4 vCPUs (AMD EPYC).", "HSE06 single point with band energies (24 atoms, 36 k-points, bands at 3 k-points, spin-polarised): 86 s on 16 vCPUs (AMD EPYC).", "HSE06 single point, 2 runs (72 atoms, spin-polarised, cell with vacuum): 85 min (4 k-points) and 95 min (6 k-points) on 32 vCPUs (AMD EPYC).", "HSE06 single point (48 atoms, 6 k-points, spin-polarised, cell with vacuum): 42 min on 16 vCPUs (AMD EPYC).", "Together these used 124 vCPU-hours.", "These runs were for 3 cuts of its faces together."]}}